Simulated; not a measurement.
{"material": "amorphous Si₅₈N₄₂ at 2.467 g/cm³", "family": "covalent amorphous films", "design": {"base": "Si", "second": "N", "second_percent": 42, "third": null, "third_percent": 0, "fourth": null, "fourth_percent": 0, "packing": 89}, "nominal_atomic_percent": {"N": 42.0, "Si": 58.0}, "method": "One cell of this glass, which learned potentials quenched from the melt and DFT then relaxed. One cell's values scatter about the glass's. Springs hindered gas molecules from forming while it was hot, and where there is Si they also hinder any O from bonding to C or H. The density is an input. So fast a quench leaves far more dangling bonds than a real film has, and the composition may really crystallise or unmix. VASP then calculated the cells in r²SCAN+rVV10 at one k-point, without spin. A cell counts as relaxed if no force is over 0.15 eV/Å. A learned potential proposes how the ions follow a strain or a field, and directions in which it slides are pinned. That can leave one cell's modulus a fifth too high. The moduli are Voigt's averages, an upper bound. Neighbours are counted within 0.4 Å of the sum of their covalent radii but not across four-membered rings, and their means are over the atoms other than hydrogen. The mean bond length averages each kind of bond's median, and leaves out bonds to hydrogen. The formation energy is from the elements' crystals and molecules, whose runs had their own cutoff and k-meshes, with no correction. The electrons' responses are plain r²SCAN's. The spectrum is of independent electrons on a finer mesh, with the empty bands raised by HSE06's shift. The index is at 633 nm, from ε∞ in a finite field, with that spectrum's dispersion. A defect's absorption can pull a cell's index below √ε∞.", "check_against_measurements": {"summary": "Against measurements on deposited films, at their measured densities, this method's mean error, and its root-mean-square error in a change, were: Young's modulus 15% high and 31% (9 cases, and 4 with no value); index 31% high and 76% (10 cases, and 7 with no value); dielectric constant κ 4% low and 23% (13 cases, and 1 with no value). Over amorphous materials of all sorts, they were 1% high and 2% for 50 bond lengths, and 1% high and 13% for 53 coordination numbers. The index did no better than predicting no change. No formation energy or thermal conductivity was compared.", "properties": {"Young's modulus": {"bar": "missed, with an error in a change of 31%, against a bar of 22% and 143% for predicting no change", "least_change_taken_as_resolved": "37%"}, "dielectric constant κ": {"bar": "missed, with an error in a change of 23%, against a bar of 15% and 40% for predicting no change", "least_change_taken_as_resolved": "27%"}, "mean bond length": {"bar": "missed, with an error in a change of 2.7% among films, against a bar of 2% and 22% for predicting no change", "least_change_taken_as_resolved": "4%"}, "mean coordination number": {"bar": "missed, with an error in a change of 13% (15% among films), against a bar of 10% and 69% for predicting no change", "least_change_taken_as_resolved": "17%"}}, "failed": {"refractive index": "an error in a change of 76%, against a bar of 3.5% and 18% for predicting no change"}}, "atoms_in_the_cell": {"N": 42, "Si": 58}, "density_g_per_cm3": 2.467, "youngs_modulus_gpa": 170.051, "mean_coordination": 3.48, "mean_bond_length_angstrom": 1.936, "formation_energy_ev_per_atom": -0.659, "pressure_gpa": -6.004, "static_dielectric_constant": 11.468, "refractive_index": 2.866, "bulk_modulus_gpa": 95.889, "shear_modulus_gpa": 70.594, "electronic_dielectric_constant": 7.297, "hse06_gap_between_levels_at_gamma_ev": 1.032, "failures": [], "structure_from_the_learned_potential": {"cubic_cell_side_angstrom": 11.428, "positions_angstrom": {"N": [[7.966, 4.43, 5.633], [8.609, 7.114, 5.68], [8.129, 0.003, 2.804], [6.207, 1.978, 4.041], [9.774, 6.692, 0.808], [0.029, 4.15, 8.586], [6.029, 1.223, 1.381], [3.664, 2.432, 0.399], [8.248, 0.72, 5.483], [8.568, 4.4, 11.192], [10.007, 6.286, 9.434], [9.643, 2.607, 6.927], [9.999, 9.737, 1.256], [0.865, 6.986, 8.084], [9.797, 2.152, 9.813], [4.719, 1.08, 8.346], [10.676, 4.066, 1.753], [1.145, 9.913, 8.449], [5.413, 0.152, 5.871], [2.841, 8.585, 6.501], [3.858, 9.875, 8.769], [9.971, 1.316, 1.175], [1.901, 3.764, 2.096], [4.995, 0.083, 10.902], [0.092, 8.322, 10.62], [0.639, 5.416, 11.2], [8.461, 4.913, 2.801], [7.154, 9.578, 4.795], [11.357, 11.273, 10.661], [0.412, 1.247, 8.129], [6.732, 2.438, 7.097], [9.754, 2.652, 4.062], [6.918, 2.025, 10.06], [0.787, 2.559, 10.893], [2.581, 0.079, 6.712], [2.66, 3.739, 9.672], [2.502, 0.633, 9.924], [7.845, 10.965, 0.019], [11.105, 0.353, 5.596], [8.136, 4.181, 8.698], [8.52, 7.751, 2.996], [9.598, 9.744, 4.596]], "Si": [[4.539, 2.454, 3.696], [9.041, 8.227, 1.414], [6.589, 0.705, 11.21], [9.755, 1.589, 5.501], [10.566, 2.451, 2.474], [10.136, 6.136, 5.677], [9.288, 4.981, 1.261], [10.878, 6.714, 10.887], [1.864, 7.099, 6.6], [4.138, 4.229, 8.913], [9.189, 4.309, 4.307], [5.553, 10.305, 4.544], [7.232, 6.022, 5.431], [8.348, 3.053, 10.073], [11.074, 10.073, 5.274], [10.823, 1.485, 11.064], [11.415, 9.788, 0.229], [0.75, 4.937, 1.535], [1.407, 2.264, 2.992], [0.968, 0.031, 9.273], [3.54, 3.076, 5.697], [7.254, 9.193, 0.181], [4.922, 6.577, 8.938], [9.016, 11.233, 1.315], [3.482, 8.347, 9.658], [7.459, 6.318, 3.04], [1.827, 9.395, 1.74], [1.079, 1.065, 6.498], [3.418, 6.705, 3.755], [5.528, 8.925, 1.725], [5.856, 2.321, 8.633], [4.201, 8.409, 5.322], [10.964, 5.783, 8.047], [6.793, 7.121, 10.334], [8.482, 5.543, 9.799], [8.285, 10.824, 4.409], [3.579, 3.65, 1.685], [1.289, 7.223, 2.819], [1.277, 3.025, 5.27], [4.111, 0.943, 6.704], [5.369, 6.755, 6.603], [2.472, 2.226, 10.602], [4.06, 11.413, 9.498], [1.152, 8.318, 9.22], [10.694, 2.549, 8.331], [4.359, 0.916, 0.915], [6.64, 1.379, 5.687], [6.154, 6.684, 1.175], [8.447, 8.421, 4.564], [2.631, 9.96, 7.505], [0.362, 7.628, 4.941], [2.921, 0.316, 2.696], [0.956, 4.122, 10.059], [3.547, 5.474, 5.856], [8.12, 3.501, 7.095], [6.493, 0.644, 2.905], [4.019, 6.038, 1.544], [3.585, 8.312, 0.603]]}}, "structure_relaxed_by_dft": {"cubic_cell_side_angstrom": 11.428, "positions_angstrom": {"N": [[7.95, 4.434, 5.63], [8.576, 7.113, 5.69], [8.136, 0.007, 2.795], [6.229, 2.02, 4.052], [9.773, 6.69, 0.809], [0.034, 4.148, 8.586], [6.005, 1.188, 1.396], [3.666, 2.407, 0.411], [8.251, 0.72, 5.48], [8.577, 4.395, 11.2], [10.008, 6.285, 9.44], [9.641, 2.607, 6.927], [9.987, 9.727, 1.247], [0.875, 6.987, 8.087], [9.806, 2.148, 9.803], [4.728, 1.078, 8.344], [10.691, 4.062, 1.74], [1.136, 9.913, 8.434], [5.418, 0.161, 5.878], [2.834, 8.601, 6.481], [3.86, 9.877, 8.762], [9.961, 1.314, 1.161], [1.905, 3.731, 2.097], [4.985, 0.09, 10.894], [0.107, 8.323, 10.615], [0.642, 5.415, 11.199], [8.491, 4.899, 2.826], [7.139, 9.587, 4.779], [11.362, 11.27, 10.656], [0.413, 1.246, 8.11], [6.746, 2.441, 7.121], [9.758, 2.644, 4.06], [6.919, 2.017, 10.073], [0.788, 2.555, 10.882], [2.585, 0.089, 6.704], [2.684, 3.739, 9.695], [2.497, 0.631, 9.905], [7.822, 10.944, 0.027], [11.124, 0.312, 5.602], [8.15, 4.18, 8.71], [8.507, 7.729, 3.002], [9.58, 9.732, 4.602]], "Si": [[4.596, 2.565, 3.714], [9.015, 8.214, 1.411], [6.575, 0.696, 11.223], [9.762, 1.584, 5.505], [10.574, 2.441, 2.46], [10.097, 6.152, 5.696], [9.296, 4.98, 1.271], [10.881, 6.719, 10.89], [1.864, 7.108, 6.595], [4.195, 4.246, 9.034], [9.212, 4.305, 4.33], [5.555, 10.341, 4.525], [7.197, 6.019, 5.424], [8.357, 3.044, 10.079], [11.055, 10.04, 5.276], [10.823, 1.479, 11.055], [11.417, 9.789, 0.232], [0.764, 4.925, 1.526], [1.38, 2.245, 3.026], [0.962, 0.03, 9.256], [3.547, 3.088, 5.726], [7.204, 9.198, 0.198], [4.935, 6.602, 8.928], [9.009, 11.224, 1.31], [3.493, 8.357, 9.656], [7.451, 6.288, 3.012], [1.848, 9.422, 1.698], [1.092, 1.088, 6.476], [3.414, 6.703, 3.734], [5.527, 8.908, 1.798], [5.859, 2.321, 8.65], [4.2, 8.431, 5.303], [10.964, 5.787, 8.053], [6.803, 7.116, 10.349], [8.482, 5.544, 9.811], [8.278, 10.826, 4.396], [3.583, 3.653, 1.673], [1.29, 7.227, 2.807], [1.278, 3.075, 5.26], [4.119, 0.95, 6.708], [5.336, 6.745, 6.583], [2.468, 2.207, 10.611], [4.057, 11.416, 9.492], [1.171, 8.32, 9.217], [10.703, 2.552, 8.323], [4.345, 0.877, 0.918], [6.646, 1.392, 5.699], [6.163, 6.707, 1.169], [8.42, 8.421, 4.566], [2.631, 9.963, 7.499], [0.343, 7.609, 4.934], [2.852, 0.272, 2.621], [0.956, 4.122, 10.061], [3.519, 5.483, 5.831], [8.126, 3.513, 7.101], [6.495, 0.652, 2.931], [4.039, 6.03, 1.517], [3.621, 8.326, 0.589]]}}, "run_times": ["melt and quenches on learned NEPs in LAMMPS, and an anneal on PET-MAD-S 1.6, 6 runs (100 atoms): 2,502 to 5,611 s each on 4 vCPUs (AMD EPYC, Intel Xeon).", "r²SCAN+rVV10 relaxation in VASP, 6 runs (100 atoms): 304 to 1,259 s each on 16 vCPUs (AMD EPYC, Intel Xeon).", "r²SCAN response to a field in VASP, 4 runs (100 atoms): 1,037 to 2,680 s each on 16 vCPUs (AMD EPYC, Intel Xeon).", "r²SCAN response to a field in VASP (again, by damped steps, as the Born charges had missed their sum rule), 4 runs (100 atoms): 2,948 to 5,546 s each on 16 vCPUs (AMD EPYC, Intel Xeon).", "r²SCAN+rVV10 force constants in VASP, 4 runs (100 atoms): 512 to 736 s each on 16 vCPUs (AMD EPYC, Intel Xeon).", "r²SCAN+rVV10 elastic constants in VASP, 6 runs (100 atoms): 617 to 1,253 s each on 16 vCPUs (AMD EPYC, Intel Xeon).", "HSE06 levels in VASP, 4 runs (100 atoms): 110 to 138 s each on 16 vCPUs (AMD EPYC).", "r²SCAN optical spectrum in VASP, 4 runs (100 atoms): 352 to 631 s each on 16 vCPUs (AMD EPYC, Intel Xeon)."]}